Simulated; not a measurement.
{"formula": "FeCO3", "space_group": "R-3c", "property": "relaxed structure and ground state", "method": {"name": "B3LYP", "program": "dft", "in_general": "The crystal is relaxed with density functional theory in a plane-wave PAW code, using B3LYP, a hybrid functional that was fitted to molecules, with a fifth of exact exchange, with spin. DFT starts from a learned potential's guess (PET-MAD or PET-OMat) where that lies near the starting structure, and from the starting structure too where the guess goes far. A few collinear magnetic orders are tried wherever a moment survives, and the relaxation keeps the starting symmetry unless such an order lowers it. All this is at 0 K, for perfectly ordered crystals, without zero-point energy, spin–orbit coupling, a Hubbard U or long-range dispersion forces. Here r²SCAN relaxes each crystal first and searches its magnetic orders. B3LYP then relaxes it again on a coarser k-mesh, and its energy is corrected to the usual mesh by the change that r²SCAN shows between the two. In HSE06, where we tested it, that leaves an error of about 2 meV per atom in an insulator, and up to 20 in a metal. Where both functionals give a crystal no moments and a gap of over 0.15 eV, and r²SCAN shows that the coarser mesh displaces its structure, that is corrected in the same way."}, "structure": {"cell": {"a": 4.725, "c": 15.621}, "sites": [["Fe", "6b", 0, 0, 0], ["C", "6a", 0, 0, 0.25], ["O", "18e", 0.2717, 0, 0.25]], "relaxed_in": "B3LYP", "starting_structure": "a measured one from the Crystallography Open Database", "before_relaxation": {"space_group": "R-3c", "cell": {"a": 4.687, "c": 15.383}, "sites": [["Fe", "6b", 0, 0, 0], ["C", "6a", 0, 0, 0.25], ["O", "18e", 0.2743, 0, 0.25]]}}, "values": {"volume_Å3_per_atom": 10.07, "density_g_per_cm3": 3.82, "formation_energy_eV_per_atom": -1.577, "band_gap_eV": 3.77, "least_direct_gap_eV": 3.79, "magnetic_order": "antiferromagnetic", "net_spin_moment_μB_per_formula_unit": 0.0, "largest_atomic_spin_moment_μB": 3.48}, "measured": ["Measured at an unlisted temperature: a = 4.687 Å and c = 15.383 Å (Elliot, Acta Crystallographica B, 2010; COD 2104746). The relaxed volume is 3.2% larger. In the measured cell, the relaxed fractional coordinates put every atom within 0.02 Å of its measured place."], "notes_on_the_results": {"notes": ["Relaxed FeCO₃: space group R-3c, 10 atoms in the primitive cell, 10.07 Å³ per atom, 3.82 g/cm³", "Neighbours: Fe has 6 O at 2.17 Å [FeO₆ octahedron]. C has 3 O at 1.28 Å. O has 1 C at 1.28 Å and 2 Fe at 2.17 Å. The shortest Fe–Fe distance is 3.77 Å.", "Formation energy: −1.577 eV per atom, from ferromagnetic bcc Fe (space group Im-3m), graphite (space group P6_3/mmc) and O₂ molecules.", "Magnetism: antiferromagnetic, with no net moment. Spins are opposed in all of the Fe–Fe pairs at 3.77 Å and in none at 4.73 Å. The spins form alternating (001) layers, 2.6 Å apart. The moments within atomic spheres, whose radii are about 0.4 of each atom's shortest bond and so grow with it, are Fe ±3.48 μB. r²SCAN searched the magnetic orders from 11 collinear starts, and its best with opposed spins was then relaxed in B3LYP, as were parallel spins. In B3LYP it lies 9.5 meV per Fe below them. In r²SCAN itself, the best order with opposed spins lies 10.3 meV per Fe below parallel spins.", "This order strains the crystal by up to 1.4% and shifts atoms by up to 0.04 Å, which is averaged out in the structure above. Before that averaging, Fe has 6 O (2 at 2.12 and 4 at 2.20 Å).", "r²SCAN had relaxed the crystal to 9.65 Å³ per atom.", "Band gap (B3LYP): 3.77 eV, indirect, from Γ to the zone-boundary point k = (0, 0, 1.5). The least direct gap is 3.79 eV, at the zone-boundary point k = (0, 0, 1.5). On this structure r²SCAN's gap is 1.09 eV, and its least direct gap is 1.12 eV. Here k is in the reciprocal axes of the conventional cell."]}, "run_times": {"this_calculation": ["r²SCAN single point, 12 runs: from 3 s (10 atoms, 200 k-points, light settings) to 38 s (20 atoms, 32 k-points, spin-polarised) on 4 vCPUs (AMD EPYC), summing to 3.1 min.", "r²SCAN single point, 15 runs (spin-polarised): from 5 s (20 atoms, 100 k-points, light settings) to 91 s (20 atoms, 256 k-points) on 16 vCPUs, summing to 7.0 min.", "r²SCAN relaxation, 6 runs (spin-polarised): from 17 s (10 atoms, 432 k-points, 5 steps) to 3.9 min (20 atoms, 256 k-points, 8 steps) on 16 vCPUs (AMD EPYC), summing to 11 min.", "r²SCAN relaxation, with its SCF unconverged (20 atoms, 98 k-points, spin-polarised, 2 steps): 85 s on 16 vCPUs (AMD EPYC).", "B3LYP single point, 4 runs (20 atoms, 32 k-points, spin-polarised): 3.6 to 8.5 min each on 16 vCPUs (AMD EPYC), summing to 21 min.", "PBEsol+U single point, 4 runs (20 atoms, 12 k-points, spin-polarised): 5 to 26 s each on 4 vCPUs (AMD EPYC), summing to 51 s.", "PBEsol+U search for the lowest filling of the orbitals, 2 runs (20 atoms, 12 k-points, spin-polarised, light settings): 23 to 61 s each on 4 vCPUs (AMD EPYC).", "B3LYP relaxation, 2 runs (20 atoms, 32 k-points, spin-polarised): 14 min (5 steps) and 30 min (7 steps) on 16 vCPUs (AMD EPYC).", "r²SCAN single point with band energies, 3 runs (10 atoms, 384 k-points, spin-polarised): from 21 s (bands at 51 k-points) to 29 s (bands at 328 k-points) on 16 vCPUs (AMD EPYC), summing to 72 s.", "B3LYP single point with band energies (10 atoms, 72 k-points, bands at 2 k-points, spin-polarised): 2.1 min on 16 vCPUs (AMD EPYC).", "Together these used 24 vCPU-hours."]}}